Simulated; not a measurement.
{"film": "amorphous Ga–Zn oxide (Ga:Zn = 1:1)", "defect": "none", "method": "Plane-wave PAW DFT in VASP 6.6.1, with the potentials In_d, Ga_d_GW, Zn, O and H, at 450 eV, in a periodic amorphous cell of about 72 metal atoms, made self-consistent at the one k-point (¼, ¼, ¼). Each run begins with a rough one in PBEsol, which in a charged cell gives a BRMIX warning, as it starts from neutral atoms. Every run is a single point at a structure that r²SCAN relaxed in our DFT code, in a cell that a learned potential had quenched. The O K edge is the absorption of X-rays by one O's 1s electron, in the dipole approximation, as the mean of three polarisations. The cell is made self-consistent, without spin, with a whole 1s electron or half of one taken from that O and from the cell, in the meta-GGA r²SCAN or LAK. With that density held, the empty levels are found at four special k-points. A line's energy is its level, plus the cost in total energy of the whole hole in the same functional, plus one constant for each method, which puts crystalline ZnO's highest peak at 537.6 eV, the median of seven published spectra, which span 1.1 eV. Lines are Gaussians, 1 eV wide at half height, and there are no vibrations or excitations of a second electron. Everything is for 528 to 548 eV. The edge is where the cross-section first reaches 0.25 Mb, the mean energy is weighted by it, and a peak is a maximum that stands out by 3% of the highest. An initial-state shift is the depth of r²SCAN's 1s level with no hole, less the mean in the perfect cell. The O were drawn at random. In, Ga and Zn count as bonded to O within 2.65, 2.35 and 2.5 Å, and to H within 2.45, 2.2 and 2.25, and H to O within 1.3.", "film's_making": "The film is modelled by 8 cubic, periodic and stoichiometric cells of 162 atoms, with no surface and no hydrogen of their own. A learned potential cooled each from a melt, at 10 K/ps from 1,900 to 700 K, at no pressure. r²SCAN relaxed the cells to zero pressure, though a cube keeps a shear stress of about 1 GPa, and aged them: it put a vacancy (neutral, and +2) or a proton at each O, or a hydride beside each metal atom, relaxed, undid that and relaxed again, and kept any form that was over 0.04 eV lower with no O–O or metal–metal bond. A wider search can still find lower ones. A sputtered or ALD film isn't made so, and its structure may differ.", "known_errors": "At three sites in r²SCAN with a whole hole, a 3×3×3 mesh in place of the four k-points changed the cross-section by 1% on average, and moved the edge and peaks by at most 0.1 eV, though a faint peak can come or go. No larger cell was tried, and no second code has repeated a spectrum.", "lab_check": "Six measured peaks of crystalline β-Ga₂O₃, In₂O₃ and Mg(OH)₂ were compared with our nearest ones. On the scale that we had fixed beforehand, from the highest peaks of ZnO and MgO, r²SCAN's with a whole hole were 1.0 eV off on average, or 30% of the peaks' spacing, which misses our bar of 15%. That matched different peaks of MgO, so after seeing the spectra we set the scale here on ZnO alone. On it the miss is 0.5 eV (15%) with a whole hole in either functional, which is no fresh test. Half a hole does as well on the oxides, but gives no separate first peak in the hydroxide. The heights weren't checked, and we found no measured spectrum of a film like these or of a defect.", "series": "O K edges: perfect cells of amorphous Ga–Zn oxide (Ga:Zn = 1:1)", "cell": {"name": "cell 1", "atoms": "Ga36 Zn36 O90", "side_Å": 12.61, "film's_density_g/cm³": 5.17}, "atoms": [{"O": "atom 96", "neighbours_(and_how_many_O_each_metal_has)": "Ga at 1.85 Å (4 O), Ga at 1.88 Å (4 O), Zn at 1.94 Å (4 O)", "initial-state_shift_in_r²SCAN_eV": 0.11, "cross-section_in_Mb_at_every_0.5_eV_from_528_eV": {"r²SCAN, whole hole": "0.00 0.00 0.00 0.00 0.00 0.00 0.01 0.03 0.09 0.20 0.45 0.77 0.90 0.89 0.80 0.76 0.88 1.09 1.11 1.10 1.07 0.92 0.79 0.67 0.52 0.44 0.41 0.40 0.38 0.35 0.36 0.37 0.38 0.36 0.34 0.35 0.36 0.35 0.33 0.36 0.39"}, "peaks_in_eV_(and_Mb)": {"r²SCAN, whole hole": "534.1 (0.91), 536.8 (1.12)", "r²SCAN, half a hole": "537.9 (1.36)", "LAK, whole hole": "534.3 (0.87), 536.5 (1.08)"}, "edge_eV": {"r²SCAN, whole hole": 532.64, "r²SCAN, half a hole": 532.52, "LAK, whole hole": 532.6}, "mean_energy_eV": {"r²SCAN, whole hole": 538.76, "r²SCAN, half a hole": 539.21, "LAK, whole hole": 538.75}}, {"O": "atom 134", "neighbours_(and_how_many_O_each_metal_has)": "Ga at 1.88 Å (4 O), Zn at 1.93 Å (4 O), Ga at 1.96 Å (5 O)", "initial-state_shift_in_r²SCAN_eV": -0.15, "cross-section_in_Mb_at_every_0.5_eV_from_528_eV": {"r²SCAN, whole hole": "0.00 0.00 0.00 0.00 0.00 0.00 0.01 0.04 0.15 0.34 0.63 1.04 1.26 1.08 0.89 0.95 1.02 0.92 0.81 0.64 0.50 0.46 0.47 0.45 0.46 0.52 0.50 0.47 0.46 0.45 0.41 0.37 0.39 0.44 0.44 0.42 0.41 0.45 0.45 0.44 0.42"}, "peaks_in_eV_(and_Mb)": {"r²SCAN, whole hole": "534.0 (1.26), 535.9 (1.02), 540.6 (0.52), 546.8 (0.46)", "r²SCAN, half a hole": "534.3 (1.13), 536.6 (1.25), 540.4 (0.63), 544.3 (0.52), 546.6 (0.55)", "LAK, whole hole": "533.9 (1.26), 535.8 (0.96), 540.6 (0.49), 546.7 (0.46)"}, "edge_eV": {"r²SCAN, whole hole": 532.29, "r²SCAN, half a hole": 532.41, "LAK, whole hole": 532.2}, "mean_energy_eV": {"r²SCAN, whole hole": 538.76, "r²SCAN, half a hole": 539.09, "LAK, whole hole": 538.7}}, {"O": "atom 142", "neighbours_(and_how_many_O_each_metal_has)": "Ga at 1.83 Å (4 O), Zn at 1.93 Å (4 O), Zn at 1.97 Å (5 O)", "initial-state_shift_in_r²SCAN_eV": -0.31, "cross-section_in_Mb_at_every_0.5_eV_from_528_eV": {"r²SCAN, whole hole": "0.00 0.00 0.00 0.00 0.00 0.00 0.02 0.06 0.16 0.33 0.49 0.64 0.91 1.20 1.29 1.14 0.91 0.77 0.76 0.84 0.88 0.81 0.62 0.52 0.52 0.50 0.42 0.39 0.38 0.35 0.34 0.34 0.31 0.29 0.32 0.35 0.34 0.35 0.36 0.37 0.38"}, "peaks_in_eV_(and_Mb)": {"r²SCAN, whole hole": "534.9 (1.29), 538.0 (0.88)", "r²SCAN, half a hole": "535.3 (1.25), 538.0 (1.17)", "LAK, whole hole": "534.8 (1.26), 538.0 (0.86)"}, "edge_eV": {"r²SCAN, whole hole": 532.28, "r²SCAN, half a hole": 532.37, "LAK, whole hole": 532.2}, "mean_energy_eV": {"r²SCAN, whole hole": 538.5, "r²SCAN, half a hole": 538.87, "LAK, whole hole": 538.45}}, {"O": "atom 116", "neighbours_(and_how_many_O_each_metal_has)": "Ga at 1.94 Å (4 O), Zn at 2.05 Å (4 O), Zn at 2.09 Å (5 O), Zn at 2.10 Å (5 O)", "initial-state_shift_in_r²SCAN_eV": 0.17, "cross-section_in_Mb_at_every_0.5_eV_from_528_eV": {"r²SCAN, whole hole": "0.00 0.00 0.00 0.00 0.00 0.00 0.02 0.11 0.46 0.96 1.09 0.90 0.81 0.79 0.80 0.78 0.75 0.78 0.80 0.75 0.67 0.60 0.54 0.53 0.56 0.55 0.45 0.38 0.41 0.48 0.49 0.44 0.40 0.41 0.39 0.34 0.32 0.35 0.37 0.39 0.41"}, "peaks_in_eV_(and_Mb)": {"r²SCAN, whole hole": "532.8 (1.10), 536.9 (0.80), 540.2 (0.56), 542.8 (0.50)", "r²SCAN, half a hole": "533.1 (1.06), 536.9 (0.97), 540.0 (0.75), 542.6 (0.62)", "LAK, whole hole": "532.7 (1.05), 536.8 (0.78), 540.1 (0.54), 542.8 (0.50)"}, "edge_eV": {"r²SCAN, whole hole": 531.76, "r²SCAN, half a hole": 531.73, "LAK, whole hole": 531.63}, "mean_energy_eV": {"r²SCAN, whole hole": 538.42, "r²SCAN, half a hole": 538.66, "LAK, whole hole": 538.39}}, {"O": "atom 133", "neighbours_(and_how_many_O_each_metal_has)": "Ga at 1.83 Å (4 O), Ga at 1.94 Å (5 O), Ga at 2.00 Å (5 O)", "initial-state_shift_in_r²SCAN_eV": -0.07, "cross-section_in_Mb_at_every_0.5_eV_from_528_eV": {"r²SCAN, whole hole": "0.00 0.00 0.00 0.00 0.00 0.00 0.01 0.04 0.12 0.26 0.51 1.02 1.50 1.34 0.99 0.78 0.62 0.50 0.45 0.47 0.50 0.51 0.55 0.61 0.63 0.68 0.77 0.77 0.67 0.56 0.47 0.42 0.41 0.42 0.42 0.40 0.43 0.48 0.50 0.47 0.45"}, "peaks_in_eV_(and_Mb)": {"r²SCAN, whole hole": "534.1 (1.52), 541.3 (0.79), 546.9 (0.50)", "r²SCAN, half a hole": "534.6 (1.46), 537.5 (0.61), 541.3 (0.96), 546.7 (0.56)", "LAK, whole hole": "534.0 (1.47), 541.2 (0.76), 546.8 (0.49)"}, "edge_eV": {"r²SCAN, whole hole": 532.46, "r²SCAN, half a hole": 532.7, "LAK, whole hole": 532.42}, "mean_energy_eV": {"r²SCAN, whole hole": 539.11, "r²SCAN, half a hole": 539.44, "LAK, whole hole": 539.11}}, {"O": "atom 119", "neighbours_(and_how_many_O_each_metal_has)": "Ga at 1.83 Å (4 O), Ga at 1.92 Å (5 O), Zn at 1.93 Å (5 O)", "initial-state_shift_in_r²SCAN_eV": -0.4, "cross-section_in_Mb_at_every_0.5_eV_from_528_eV": {"r²SCAN, whole hole": "0.00 0.00 0.00 0.00 0.00 0.00 0.01 0.05 0.13 0.28 0.46 0.71 0.99 1.13 1.11 0.93 0.81 0.80 0.81 0.78 0.69 0.61 0.61 0.65 0.63 0.54 0.48 0.44 0.42 0.41 0.40 0.42 0.46 0.46 0.45 0.46 0.44 0.41 0.39 0.38 0.38"}, "peaks_in_eV_(and_Mb)": {"r²SCAN, whole hole": "534.7 (1.14), 539.6 (0.66), 544.2 (0.47)", "r²SCAN, half a hole": "535.1 (1.17), 537.0 (1.03), 539.5 (0.85), 543.8 (0.56)", "LAK, whole hole": "534.7 (1.11), 539.5 (0.65), 544.0 (0.47)"}, "edge_eV": {"r²SCAN, whole hole": 532.42, "r²SCAN, half a hole": 532.64, "LAK, whole hole": 532.3}, "mean_energy_eV": {"r²SCAN, whole hole": 538.95, "r²SCAN, half a hole": 539.35, "LAK, whole hole": 538.9}}, {"O": "atom 130", "neighbours_(and_how_many_O_each_metal_has)": "Ga at 1.84 Å (4 O), Zn at 1.98 Å (4 O), Zn at 2.04 Å (4 O), Zn at 2.21 Å (4 O)", "initial-state_shift_in_r²SCAN_eV": 0.2, "cross-section_in_Mb_at_every_0.5_eV_from_528_eV": {"r²SCAN, whole hole": "0.00 0.00 0.00 0.00 0.00 0.00 0.01 0.03 0.10 0.23 0.46 0.77 1.12 1.36 1.28 1.07 1.02 0.95 0.86 0.84 0.76 0.62 0.54 0.53 0.51 0.46 0.42 0.37 0.33 0.37 0.40 0.38 0.38 0.40 0.41 0.39 0.38 0.37 0.36 0.37 0.37"}, "peaks_in_eV_(and_Mb)": {"r²SCAN, whole hole": "534.6 (1.37), 544.9 (0.41)", "r²SCAN, half a hole": "536.0 (1.23), 544.4 (0.50)", "LAK, whole hole": "534.6 (1.30), 544.7 (0.40)"}, "edge_eV": {"r²SCAN, whole hole": 532.57, "r²SCAN, half a hole": 532.57, "LAK, whole hole": 532.47}, "mean_energy_eV": {"r²SCAN, whole hole": 538.56, "r²SCAN, half a hole": 538.92, "LAK, whole hole": 538.52}}, {"O": "atom 123", "neighbours_(and_how_many_O_each_metal_has)": "Ga at 1.83 Å (4 O), Ga at 1.83 Å (4 O), Zn at 2.05 Å (5 O)", "initial-state_shift_in_r²SCAN_eV": -0.05, "cross-section_in_Mb_at_every_0.5_eV_from_528_eV": {"r²SCAN, whole hole": "0.00 0.00 0.00 0.00 0.00 0.00 0.00 0.02 0.08 0.23 0.45 0.73 0.98 1.05 1.07 1.17 1.10 0.85 0.73 0.77 0.80 0.74 0.61 0.50 0.47 0.53 0.57 0.54 0.44 0.39 0.39 0.37 0.36 0.34 0.32 0.32 0.35 0.35 0.35 0.38 0.42"}, "peaks_in_eV_(and_Mb)": {"r²SCAN, whole hole": "535.6 (1.18), 537.9 (0.80), 541.0 (0.58)", "r²SCAN, half a hole": "535.7 (1.26), 537.7 (1.10), 540.9 (0.71)", "LAK, whole hole": "535.4 (1.17), 537.9 (0.77), 541.0 (0.57)"}, "edge_eV": {"r²SCAN, whole hole": 532.55, "r²SCAN, half a hole": 532.71, "LAK, whole hole": 532.46}, "mean_energy_eV": {"r²SCAN, whole hole": 538.7, "r²SCAN, half a hole": 539.15, "LAK, whole hole": 538.64}}], "mean_spectrum_of_those_atoms": {"cross-section_in_Mb_at_every_0.5_eV_from_528_eV": {"r²SCAN, whole hole": "0.00 0.00 0.00 0.00 0.00 0.00 0.01 0.05 0.16 0.35 0.57 0.82 1.06 1.10 1.03 0.95 0.89 0.83 0.79 0.77 0.73 0.66 0.59 0.56 0.54 0.53 0.50 0.47 0.44 0.42 0.41 0.39 0.39 0.39 0.39 0.38 0.38 0.39 0.39 0.39 0.40", "r²SCAN, half a hole": "0.00 0.00 0.00 0.00 0.00 0.01 0.03 0.08 0.17 0.30 0.47 0.66 0.86 1.01 1.07 1.07 1.02 0.99 1.00 1.00 0.95 0.86 0.77 0.72 0.70 0.67 0.63 0.60 0.57 0.55 0.52 0.49 0.47 0.47 0.45 0.44 0.44 0.45 0.46 0.46 0.44", "LAK, whole hole": "0.00 0.00 0.00 0.00 0.00 0.00 0.01 0.06 0.20 0.38 0.58 0.83 1.05 1.07 1.00 0.92 0.85 0.79 0.75 0.74 0.70 0.63 0.57 0.54 0.52 0.51 0.48 0.45 0.42 0.41 0.40 0.39 0.38 0.38 0.38 0.37 0.37 0.38 0.38 0.39 0.39"}, "peaks_in_eV_(and_Mb)": {"r²SCAN, whole hole": "534.3 (1.11)", "r²SCAN, half a hole": "535.2 (1.07)", "LAK, whole hole": "534.3 (1.08)"}, "edge_eV": {"r²SCAN, whole hole": 532.25, "r²SCAN, half a hole": 532.32, "LAK, whole hole": 532.15}, "mean_energy_eV": {"r²SCAN, whole hole": 538.72, "r²SCAN, half a hole": 539.08, "LAK, whole hole": 538.68}}, "run_times": ["r²SCAN ground state, with core levels and field gradients, in VASP (162 atoms): 800 s on 16 vCPUs (AMD EPYC).", "r²SCAN single point with a core hole, and its absorption at that density, in VASP, 8 runs (162 atoms): 1,226 to 4,037 s each on 16 vCPUs (AMD EPYC, Intel Xeon).", "r²SCAN single point with half a core hole, and its absorption at that density, in VASP, 8 runs (162 atoms): 1,292 to 2,580 s each on 16 vCPUs (AMD EPYC, Intel Xeon).", "LAK single point with a core hole, and its absorption at that density, in VASP, 8 runs (162 atoms): 1,427 to 1,622 s each on 16 vCPUs (AMD EPYC, Intel Xeon).", "LAK ground state, with core levels and field gradients, in VASP (162 atoms): 633 s on 16 vCPUs (AMD EPYC)."]}